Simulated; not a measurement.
{"formula": "ScTiCuZn", "space_group": "F-43m", "property": "relaxed structure and formation energy", "method": {"name": "r²SCAN", "program": "dft", "known_error": "On alloys and other crystals with few anions or none in our tests, it missed measured formation enthalpies by 0.05 eV per atom and volumes by 1.5% on average. Its competing phases and elements may have used any of our builds. Put on one zero, their energies agreed within 0.13 meV per atom in nine of ten, but about one magnetic run in fifty ended in another state."}, "notes": ["A learned potential took the relaxation's first steps, and DFT finished it. No distortion of lower symmetry was looked for, except any that an order of spins or orbitals brings, so the crystal may be unstable against one.", "The hull is built from a list of measured and predicted phases of these elements, in the same method. Most of those were relaxed by a learned potential and then loosely by DFT, which in a few left the potential's cell as it was.", "In our tests the cohesive energies of 22 transition metals missed by 0.4 eV per atom on average, and a compound carries its elements' errors in proportion.", "The states at the Fermi level are averaged over about 0.1 eV.", "Our list of phases has no other structure of this formula, so none was compared.", "r²SCAN can give a metal moments that are too large, or that the real one lacks, and can choose the wrong order."], "structure": {"cell": {"a": 6.391}, "sites": [["Sc", "4a", 0, 0, 0], ["Ti", "4b", 0.5, 0.5, 0.5], ["Cu", "4c", 0.25, 0.25, 0.25], ["Zn", "4d", 0.75, 0.75, 0.75]], "relaxed_in": "r²SCAN", "before_relaxation": {"source": "a calculated one from the Open Quantum Materials Database", "space_group": "F-43m", "cell": {"a": 6.399}, "sites": [["Sc", "4a", 0, 0, 0], ["Ti", "4b", 0.5, 0.5, 0.5], ["Cu", "4c", 0.25, 0.25, 0.25], ["Zn", "4d", 0.75, 0.75, 0.75]]}}, "values": {"formation_energy_eV_per_atom": -0.199, "energy_above_hull_meV_per_atom": 76, "cohesive_energy_eV_per_atom": 3.72, "band_gap_eV": 0.0, "states_at_fermi_level_per_eV_per_atom": 0.55, "unenhanced_sommerfeld_coefficient_mJ_per_K2_per_mol_of_atoms": 1.31, "density_g_per_cm3": 5.64, "volume_Å3_per_atom": 16.32, "magnetic_order": "ferromagnetic", "kind_of_order_is_decided_in_this_method": true, "net_moment_μB_per_formula_unit": 1.45, "dimensions_of_bonding": 3, "is_polar": false, "nearest_neighbours_Å": {"Sc–Cu": 2.77, "Ti–Cu": 2.77, "Ti–Zn": 2.77}, "neighbours": {"Sc": "4 Cu at 2.77 Å, 4 Zn at 2.77 Å and 6 Ti at 3.20 Å", "Ti": "4 Cu at 2.77 Å, 4 Zn at 2.77 Å and 6 Sc at 3.20 Å", "Cu": "4 Sc at 2.77 Å, 4 Ti at 2.77 Å and 6 Zn at 3.20 Å", "Zn": "4 Ti at 2.77 Å, 4 Sc at 2.77 Å and 6 Cu at 3.20 Å"}, "lowest_mixture_of_other_formulas": [{"formula": "TiCu", "space_group": "P4/nmm", "share_of_atoms": 0.5, "formation_energy_eV_per_atom": -0.143, "structure_is_from": "the Materials Project"}, {"formula": "ScZn", "space_group": "Pm-3m", "share_of_atoms": 0.5, "formation_energy_eV_per_atom": -0.407, "structure_is_from": "the Materials Project"}], "energy_above_that_mixture_meV_per_atom": 76}, "notes_on_the_results": {"notes": ["The formation energy is relative to hcp Sc (ferromagnetic in r²SCAN, unlike the real metal; the moments lower that metal by about 40 meV per Sc atom), ω-Ti (lower in r²SCAN than its usual form), fcc Cu and hcp Zn."]}, "run_times": {"relaxation_and_ground_state": ["The learned potential PET-MAD, first guess at the structure, which DFT may not use (4 atoms): 13 s on 4 vCPUs (AMD EPYC).", "r²SCAN single point, 7 runs: from 8 s (4 atoms, 5×5×5 k-mesh, spin-polarised) to 63 s (16 atoms, 128 k-points, spin-polarised, light settings) on 4 vCPUs, summing to 3.0 min.", "r²SCAN single point, 2 runs (spin-polarised): 9 s (8 atoms, 864 k-points) and 38 s (16 atoms, 1,024 k-points) on 16 vCPUs (AMD EPYC).", "r²SCAN relaxation (4 atoms, 8×8×8 k-mesh, spin-polarised, 4 steps): 16 s on 4 vCPUs (Intel Xeon).", "r²SCAN relaxation, 4 runs (spin-polarised): from 8 s (4 atoms, 15×15×15 k-mesh, 4 steps) to 3.1 min (16 atoms, 1,024 k-points, 5 steps) on 16 vCPUs, summing to 3.6 min.", "r²SCAN single point with band energies (4 atoms, 16×16×16 k-mesh, bands at 132 k-points, spin-polarised): 52 s on 4 vCPUs (Intel Xeon).", "Together these used 87 vCPU-minutes."]}}